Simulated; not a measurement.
{"material": "amorphous SiO₂/largely crystalline HfO₂ with an oxide layer of Rb", "family": "dipole layers between amorphous silica and largely crystalline hafnia", "design": {"dopant": "Rb", "codopant": null, "share": 50}, "added_cations_1e14_per_cm2": {"Rb": 7.26}, "method": "Learned potentials made this structure. NEP89 quenched the two films, and PET-MAD relaxed them, and then, with every mass set to 25 u, melted the middle of the stack at 5000 K, held it at 3200 K for 4.5 ps, cooled it to 1400 K in 9 ps and then to 100 K, and relaxed it. r²SCAN at 500 eV (PAW, Γ point, dipole correction) then relaxed it for up to 12 steps, towards 0.12 eV/Å. Atoms tagged 0 stayed where the potentials put them, and those tagged 2 moved as one body. The undoped stacks' and crystalline oxides' values were calculated beforehand in the DFT code, with the same PAW files. A threshold shift is the vacuum step of a blank, which is the same stack with a layer of HfO₂, less this stack's.", "check_against_measurements": "This method missed its check: for six elements, differences between mean shifts were 0.32 V off, where 0.25 was allowed and predicting no change gives 0.44. That supports a large change's direction, and not its size. The other quantities are unchecked. No measured shift was compared for Rb.", "limits": "There is no silicon channel, gate metal or fixed charge, and the layer was put at the interface by hand. The potentials have no explicit long-range electrostatics. PET-MAD's energies favour large dipoles more than r²SCAN's do, so it probably exaggerates differences between layers. The slab's free faces can set its gap. The melt's height is fixed by an assumed volume for each oxide, which the added thickness mostly repeats.", "note": "This is one small glass. Its step scatters from glass to glass by 0.6 to 1.2 V, depending on the layer, so only the mean of many is a prediction. A state's shares are as the DFT code divides it among the atoms, and another division would give other shares.", "zero_of_the_shifts": "The blank only adds HfO₂ to HfO₂, which should shift nothing, yet its vacuum step lies 0.26 ± 0.05 V from that of the stack with no layer, for an unknown cause. So the zero of these shifts is unsure by about that much, and those from the blank were mostly more negative than the measured ones.", "threshold_shift_of_all_cells_V": {"mean": -2.166, "standard_error": 0.126, "cells": 112, "mean_from_the_stack_with_no_layer": -1.906}, "r2SCAN": {"vacuum_step_hafnia_less_silica_eV": 0.15, "slab_gap_eV": 3.32, "highest_filled_state_shares": {"O": 0.92, "Si": 0.0, "Hf": 0.06, "Rb": 0.03}, "lowest_empty_state_shares": {"O": 0.54, "Si": 0.08, "Hf": 0.09, "Rb": 0.3}, "threshold_shift_V": -1.565, "largest_force_left_eV_per_angstrom": 0.098, "dopants": {"Rb": {"effective_coordination_number": 4.89, "oxygen_bond_angstrom": 2.846, "share_of_its_oxygens_on_Si": 0.48, "share_of_its_oxygens_on_Hf": 0.52}}, "Si_O_Si_bridges": 46, "oxygens_on_one_Si": 4, "O_O_bonds": 0}, "structure_from_the_learned_potentials": {"cell_angstrom": [10.5, 10.5, 29.0], "elements": "O O O O O Si Si O Si Si Si O Si Si O O O Si O Si Si O O Si Si Si O O O O O Si O O O O O O O O Si O O O Si O O O O O O O O Si O O O Si Si O Si Si Si O Si O Si O O O O O Hf O O O Hf O Hf O O O O O O O Hf O O O Hf Hf O O O O Hf O O O O O O Hf Hf O Hf O Hf O O Hf O O Hf Hf O O Hf O Hf O Hf O Hf O Hf O O Hf O Hf O O Hf O O O O O O O Hf Hf Rb Rb Rb O Rb Rb Rb Rb Rb O O O", "tags": "101011000000111100101101001100010011001110100001010111001011010010110110211222221212112212212221212111111112222111222112211211122212121221211211111111111111", "positions_angstrom": [[7.887, 9.365, 11.721], [6.463, 9.793, 5.074], [9.291, 4.641, 10.226], [7.145, 3.904, 5.455], [7.861, 5.546, 12.268], [9.275, 0.878, 8.827], [5.062, 9.721, 5.912], [4.737, 3.018, 5.998], [2.286, 0.317, 5.991], [1.471, 7.931, 7.26], [6.609, 5.971, 8.347], [3.157, 4.156, 7.728], [1.48, 5.763, 12.531], [9.111, 4.494, 11.877], [1.348, 8.047, 8.912], [5.194, 5.049, 11.862], [5.326, 6.929, 7.972], [5.747, 4.28, 6.189], [1.567, 6.446, 11.056], [3.699, 2.698, 7.188], [9.522, 9.638, 11.469], [4.294, 2.823, 11.048], [3.79, 0.089, 5.355], [3.81, 4.364, 11.374], [8.681, 3.822, 6.022], [6.807, 9.943, 8.341], [9.677, 10.302, 9.955], [5.191, 9.757, 11.855], [4.597, 8.189, 5.802], [6.177, 4.528, 7.74], [0.676, 4.201, 8.366], [3.689, 1.909, 9.816], [8.748, 3.639, 7.642], [8.982, 10.395, 5.135], [1.685, 6.698, 13.76], [6.8, 5.819, 9.911], [1.889, 9.407, 6.703], [8.011, 6.479, 7.626], [9.728, 2.252, 9.543], [7.616, 0.802, 8.768], [2.176, 4.082, 8.979], [4.516, 2.015, 8.406], [3.066, 0.349, 12.958], [9.978, 0.842, 7.351], [9.97, 1.032, 5.735], [5.452, 10.163, 7.451], [8.366, 7.775, 5.312], [2.197, 2.559, 9.608], [2.732, 6.909, 7.008], [10.391, 8.278, 11.193], [0.962, 0.732, 5.127], [2.572, 8.822, 11.243], [3.592, 0.402, 10.261], [1.364, 7.958, 10.54], [9.45, 2.54, 5.376], [2.49, 1.681, 6.865], [6.128, 7.441, 11.83], [7.912, 9.303, 5.653], [6.413, 8.904, 11.236], [6.441, 9.039, 9.621], [9.066, 6.73, 6.366], [6.501, 5.928, 11.475], [4.341, 6.862, 6.663], [4.889, 5.607, 5.758], [3.552, 10.076, 11.683], [9.337, 5.275, 5.685], [9.708, 3.753, 8.943], [10.008, 10.35, 12.777], [0.046, 7.358, 6.697], [3.13, 4.921, 10.008], [2.635, 4.512, 12.493], [7.828, 9.237, 7.286], [9.612, 9.41, 22.386], [9.557, 4.084, 18.344], [4.269, 4.229, 18.251], [0.225, 0.661, 22.107], [6.944, 7.66, 23.477], [5.792, 2.41, 23.916], [4.353, 2.409, 22.397], [2.984, 9.402, 23.859], [9.373, 9.454, 20.265], [0.54, 5.911, 23.922], [4.166, 0.602, 18.224], [5.793, 5.914, 23.916], [5.799, 2.393, 16.356], [9.362, 2.378, 20.275], [6.945, 4.161, 23.482], [2.983, 5.905, 23.87], [4.112, 9.413, 20.253], [0.226, 4.159, 22.11], [9.61, 2.411, 22.389], [2.676, 7.589, 19.711], [2.947, 0.659, 21.911], [5.473, 4.159, 22.101], [2.984, 2.401, 23.875], [4.098, 7.624, 18.276], [9.611, 5.911, 22.385], [4.104, 2.377, 20.172], [0.541, 2.408, 23.926], [1.616, 9.395, 20.104], [6.568, 7.664, 18.249], [6.788, 4.477, 18.148], [6.824, 5.952, 20.204], [5.494, 2.408, 18.23], [10.476, 6.135, 18.227], [6.837, 9.405, 20.153], [0.184, 9.468, 18.705], [5.474, 7.657, 22.091], [4.356, 5.907, 22.396], [2.95, 7.647, 21.911], [8.232, 2.414, 23.854], [7.98, 7.676, 19.802], [6.664, 0.411, 18.158], [4.069, 5.899, 20.272], [1.693, 7.656, 23.496], [1.691, 4.156, 23.502], [8.2, 4.16, 21.897], [1.646, 5.793, 19.505], [5.458, 5.93, 18.761], [8.2, 0.665, 21.897], [6.941, 0.661, 23.48], [9.337, 5.985, 20.149], [2.806, 0.671, 19.769], [8.232, 9.411, 23.847], [2.782, 4.035, 19.656], [1.696, 3.537, 17.954], [7.984, 0.672, 19.737], [2.948, 4.148, 21.918], [0.542, 9.408, 23.924], [4.357, 9.407, 22.388], [9.396, 0.681, 18.225], [1.693, 0.657, 23.498], [10.365, 5.888, 16.365], [0.228, 7.661, 22.102], [8.07, 4.206, 19.739], [5.793, 9.41, 23.91], [8.232, 5.914, 23.849], [1.32, 7.86, 18.096], [8.203, 7.658, 21.895], [9.301, 7.869, 18.249], [6.928, 2.438, 19.721], [5.471, 0.661, 22.095], [0.238, 2.362, 18.695], [5.418, 9.38, 18.718], [1.542, 9.234, 14.386], [3.194, 1.758, 15.756], [6.848, 1.729, 11.482], [10.487, 5.059, 12.565], [7.626, 0.519, 15.66], [9.382, 7.185, 14.242], [0.865, 2.049, 12.173], [2.648, 5.672, 16.106], [8.16, 4.138, 15.818], [8.777, 3.094, 12.481], [1.563, 2.343, 20.185], [1.392, 0.613, 18.182]]}, "structure_after_r2SCAN": {"cell_angstrom": [10.5, 10.5, 29.0], "elements": "O O O O O Si Si O Si Si Si O Si Si O O O Si O Si Si O O Si Si Si O O O O O Si O O O O O O O O Si O O O Si O O O O O O O O Si O O O Si Si O Si Si Si O Si O Si O O O O O Hf O O O Hf O Hf O O O O O O O Hf O O O Hf Hf O O O O Hf O O O O O O Hf Hf O Hf O Hf O O Hf O O Hf Hf O O Hf O Hf O Hf O Hf O Hf O O Hf O Hf O O Hf O O O O O O O Hf Hf Rb Rb Rb O Rb Rb Rb Rb Rb O O O", "tags": "101011000000111100101101001100010011001110100001010111001011010010110110211222221212112212212221212111111112222111222112211211122212121221211211111111111111", "positions_angstrom": [[7.869, 9.468, 11.732], [6.463, 9.793, 5.074], [9.235, 4.655, 10.161], [7.145, 3.904, 5.455], [7.817, 5.419, 12.264], [9.271, 0.882, 8.844], [5.062, 9.721, 5.912], [4.737, 3.018, 5.998], [2.286, 0.317, 5.991], [1.471, 7.931, 7.26], [6.609, 5.971, 8.347], [3.157, 4.156, 7.728], [1.366, 5.689, 12.408], [9.036, 4.375, 11.782], [1.307, 8.054, 8.885], [5.141, 5.101, 11.893], [5.326, 6.929, 7.972], [5.747, 4.28, 6.189], [1.402, 6.338, 10.909], [3.699, 2.698, 7.188], [9.52, 9.648, 11.474], [4.306, 2.822, 11.052], [3.79, 0.089, 5.355], [3.8, 4.368, 11.346], [8.681, 3.822, 6.022], [6.807, 9.943, 8.341], [9.704, 10.31, 9.961], [5.144, 9.691, 11.769], [4.597, 8.189, 5.802], [6.177, 4.528, 7.74], [0.676, 4.201, 8.366], [3.698, 1.904, 9.818], [8.748, 3.639, 7.642], [8.982, 10.395, 5.135], [1.625, 6.709, 13.552], [6.755, 5.806, 9.911], [1.889, 9.407, 6.703], [8.011, 6.479, 7.626], [9.78, 2.253, 9.518], [7.621, 0.796, 8.751], [2.177, 4.097, 8.979], [4.516, 2.015, 8.406], [3.04, 0.266, 12.859], [9.978, 0.842, 7.351], [9.97, 1.032, 5.735], [5.452, 10.163, 7.451], [8.366, 7.775, 5.312], [2.215, 2.582, 9.62], [2.732, 6.909, 7.008], [10.337, 8.262, 11.158], [0.962, 0.732, 5.127], [2.567, 8.71, 11.152], [3.539, 0.381, 10.203], [1.291, 7.902, 10.505], [9.45, 2.54, 5.376], [2.49, 1.681, 6.865], [6.244, 7.448, 11.84], [7.912, 9.303, 5.653], [6.443, 8.918, 11.213], [6.482, 8.99, 9.594], [9.066, 6.73, 6.366], [6.496, 5.913, 11.481], [4.341, 6.862, 6.663], [4.889, 5.607, 5.758], [3.509, 9.988, 11.582], [9.337, 5.275, 5.685], [9.71, 3.744, 8.928], [10.049, 10.308, 12.792], [0.046, 7.358, 6.697], [3.169, 4.947, 9.975], [2.581, 4.48, 12.422], [7.828, 9.237, 7.286], [10.001, 8.582, 21.625], [9.863, 3.232, 17.619], [4.584, 3.416, 17.438], [0.614, -0.168, 21.345], [7.333, 6.832, 22.716], [6.181, 1.582, 23.155], [4.742, 1.58, 21.635], [3.373, 8.573, 23.098], [9.744, 8.605, 19.502], [0.929, 5.082, 23.161], [4.53, -0.235, 17.434], [6.182, 5.085, 23.155], [6.163, 1.609, 15.559], [9.74, 1.529, 19.524], [7.333, 3.332, 22.721], [3.372, 5.077, 23.109], [4.503, 8.584, 19.47], [0.615, 3.33, 21.348], [9.998, 1.582, 21.628], [3.09, 6.804, 18.972], [3.336, -0.17, 21.15], [5.862, 3.33, 21.339], [3.373, 1.572, 23.114], [4.489, 6.805, 17.494], [10.0, 5.082, 21.624], [4.505, 1.566, 19.368], [0.93, 1.579, 23.165], [2.003, 8.596, 19.367], [6.972, 6.824, 17.441], [7.097, 3.568, 17.42], [7.211, 5.125, 19.404], [5.901, 1.599, 17.468], [10.922, 5.209, 17.571], [7.219, 8.562, 19.354], [0.577, 8.63, 17.991], [5.863, 6.828, 21.33], [4.744, 5.078, 21.634], [3.339, 6.818, 21.149], [8.62, 1.586, 23.093], [8.375, 6.834, 19.028], [7.036, -0.374, 17.399], [4.481, 5.075, 19.497], [2.081, 6.827, 22.734], [2.08, 3.327, 22.741], [8.589, 3.332, 21.136], [2.048, 5.018, 18.88], [5.83, 5.099, 17.982], [8.589, -0.164, 21.136], [7.33, -0.167, 22.718], [9.718, 5.142, 19.401], [3.208, -0.141, 19.005], [8.62, 8.583, 23.086], [3.168, 3.242, 18.925], [1.949, 2.877, 17.284], [8.359, -0.169, 18.989], [3.337, 3.32, 21.157], [0.93, 8.58, 23.162], [4.746, 8.578, 21.627], [9.778, -0.166, 17.475], [2.082, -0.172, 22.736], [10.846, 4.96, 15.712], [0.617, 6.833, 21.34], [8.407, 3.358, 19.012], [6.182, 8.582, 23.148], [8.621, 5.086, 23.088], [1.736, 7.043, 17.361], [8.591, 6.83, 21.133], [9.727, 6.994, 17.485], [7.299, 1.589, 18.998], [5.86, -0.168, 21.333], [0.6, 1.543, 17.987], [5.808, 8.56, 17.931], [2.153, 8.971, 14.679], [3.374, 1.616, 15.265], [6.323, 1.74, 12.722], [10.429, 4.893, 12.49], [8.233, -0.186, 15.014], [9.538, 6.915, 14.538], [0.854, 1.985, 12.161], [3.055, 5.256, 15.399], [8.615, 3.441, 15.146], [8.675, 2.938, 12.269], [1.967, 1.524, 19.427], [1.77, -0.187, 17.423]]}, "run_times": ["melt and quench of 2 cells with the learned potential PET-MAD, 64 runs (156 atoms): 2,021 to 5,232 s each on 4 vCPUs (AMD EPYC, Intel Xeon).", "r²SCAN relaxation, 121 runs (156 atoms): 140 to 1,164 s each on 16 vCPUs (AMD EPYC, Intel Xeon).", "HSE06 single point, 4 runs (156 atoms): 389 to 1,005 s each on 16 vCPUs (AMD EPYC, Intel Xeon)."]}